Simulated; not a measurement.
{"formula": "KVCl2F2", "space_group": "Cmmm", "property": "relaxed structure and formation energy", "method": {"name": "r²SCAN+U (U = 1 eV on V)", "program": "dft", "known_error": "On oxides and halides with a U in our tests, it missed measured formation enthalpies by 0.03 eV per atom and volumes by 1% on average. Its competing phases and elements may have used any of our builds. Put on one zero, their energies agreed within 0.13 meV per atom in nine of ten, but about one magnetic run in fifty ended in another state."}, "notes": ["A learned potential took the relaxation's first steps, and DFT finished it. No distortion of lower symmetry was looked for, except any that an order of spins or orbitals brings, so the crystal may be unstable against one.", "The hull is built from a list of measured and predicted phases of these elements, in the same method. Most of those were relaxed by a learned potential and then loosely by DFT, which in a few left the potential's cell as it was.", "The energies of the metals with a U, and of O₂, F₂ and Cl₂, each have a shift that is fitted to measured formation enthalpies.", "In our tests on fluorides of Cr and Co, the method favoured the metal's higher valence by about 0.2 eV per metal atom, which bears on the energy above the hull.", "A label such as K1 counts that element's sites, in the structure's order.", "The formation energy is relative to bcc K, V's fitted energy, Cl₂'s fitted energy and F₂'s fitted energy.", "Our list of phases has no other structure of this formula, so none was compared.", "Its gap is called direct or indirect in the zone of the magnetic cell, which is twice as large as the crystal's primitive cell and folds its bands.", "In our tests on five chlorides and bromides, the gap in r²SCAN with a U was up to 1.5 eV too narrow. We have tested no fluoride, whose gap may be several eV too narrow.", "r²SCAN+U can choose the wrong magnetic order, or give one to a crystal that really has none.", "With a U, an order of the d orbitals can distort a crystal far more than it really does."], "caution": "Some of these results are doubtful; see the notes after them.", "structure": {"cell": {"a": 7.726, "b": 7.754, "c": 8.159}, "sites": [["K", "2a", 0, 0, 0], ["K", "2b", 0.5, 0, 0], ["V", "4f", 0.25, 0.25, 0.5], ["Cl", "8m", 0.25, 0.25, 0.2068], ["F", "4h", 0.2267, 0, 0.5], ["F", "4j", 0, 0.273, 0.5]], "relaxed_in": "r²SCAN+U (U = 1 eV on V)", "before_relaxation": {"source": "a calculated one, made by putting other elements into a structure from the Materials Project or the Crystallography Open Database and relaxing it with the learned potential PET-OMat", "space_group": "P4/mbm", "cell": {"a": 5.593, "c": 8.232}, "sites": [["K", "2c", 0, 0.5, 0.5], ["V", "2a", 0, 0, 0], ["Cl", "4e", 0, 0, 0.2934], ["F", "4g", 0.2269, 0.7269, 0]]}}, "values": {"formation_energy_eV_per_atom": -2.506, "energy_above_hull_meV_per_atom": 13, "band_gap_eV": 1.57, "gap_is_direct": true, "least_direct_gap_eV": 1.57, "density_g_per_cm3": 2.7, "volume_Å3_per_atom": 20.37, "magnetic_order": "antiferromagnetic", "kind_of_order_is_decided_in_this_method": true, "net_moment_μB_per_formula_unit": 0.0, "dimensions_of_bonding": 3, "is_polar": false, "nearest_neighbours_Å": {"V–F": 1.94, "V–Cl": 2.39, "K–Cl": 3.21}, "neighbours": {"K1": "8 Cl at 3.21 Å [KCl₈ cube]", "K2": "8 Cl at 3.21 Å [KCl₈ cube]", "V": "4 F (2 at 1.94 and 2 at 1.95 Å) and 2 Cl at 2.39 Å [VF₄Cl₂ octahedron]", "Cl": "1 V at 2.39 Å and 4 K at 3.21 Å", "F1": "2 V at 1.95 Å (169° apart)", "F2": "2 V at 1.94 Å (169° apart)"}, "shortest_distances_of_other_pairs_Å": {"K–K": 3.86, "V–V": 3.86}, "lowest_mixture_of_other_formulas": [{"formula": "K3VCl6", "space_group": "P2_1/c", "share_of_atoms": 0.556, "formation_energy_eV_per_atom": -1.981, "structure_is_by_analogy": true}, {"formula": "VF3", "space_group": "R-3c", "share_of_atoms": 0.444, "formation_energy_eV_per_atom": -3.192}], "energy_above_that_mixture_meV_per_atom": 13}, "notes_on_the_results": {"notes": ["The crystal's structure is within 0.1 Å of space group P4/mbm.", "The crystal's relaxation began in space group P4/mbm with 12 atoms in the primitive cell, and didn't keep that symmetry.", "Through its 2 Cl and 4 F, V shares corners with 4 V (V–F–V 169°). That count leaves out K.", "Occupations of the d shells' natural orbitals, out of 1 for each spin, with U = 1 eV on V: V, majority 0.99, 0.98, 0.24, 0.19, 0.13 and minority 0.21, 0.16, 0.09, 0.07 × 2.", "The electrons with a U may settle in several states, and this is the lowest that a search found in this cell. The orbitals with a U have less symmetry than the starting structure, and the atoms were free to follow."]}, "run_times": {"relaxation_and_ground_state": ["r²SCAN+U single point, 13 runs: from 15 s to 35 s (both of those: 12 atoms, 36 k-points, spin-polarised) on 4 vCPUs (Intel Xeon), summing to 5.2 min.", "r²SCAN+U single point, 8 runs (24 atoms, spin-polarised, light settings): from 7 s (24 k-points) to 24 s (3×3×3 k-mesh) on 16 vCPUs, summing to 1.9 min.", "r²SCAN+U search for the lowest filling of the orbitals, 3 runs (spin-polarised, light settings): from 1.9 min (24 atoms, 8 k-points) to 3.2 min (12 atoms, 18 k-points) on 4 vCPUs (Intel Xeon), summing to 7.5 min.", "r²SCAN+U relaxation (12 atoms, 36 k-points, spin-polarised, 6 steps): 48 s on 4 vCPUs (Intel Xeon).", "r²SCAN+U relaxation, 4 runs (spin-polarised): from 18 s (12 atoms, 150 k-points, 2 steps) to 2.1 min (24 atoms, 75 k-points, 5 steps) on 16 vCPUs (Intel Xeon), summing to 3.4 min.", "r²SCAN+U single point with band energies, 2 runs (24 atoms, 75 k-points, spin-polarised): 34 s (bands at 125 k-points) and 55 s (bands at 45 k-points) on 16 vCPUs.", "Together these used 2.7 vCPU-hours."]}}